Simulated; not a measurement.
{"formula": "BaCaAl", "space_group": "I4mm", "property": "Bader charges", "method": {"name": "r²SCAN, with Bader's analysis of the density", "program": "our DFT code", "known_error": "In our tests on over 100 crystals, our DFT code's and VASP's mean charges of an element differed by 0.01 e in the median, and by about 0.3 e at most, in perchlorates, where our DFT code's match a calculation with all the electrons."}, "notes": ["A Bader charge is not an oxidation state: in a salt it's usually smaller, and in an alloy it also counts how the atoms share the space.", "Our own script averages the atoms' charges, and gives any maximum of the density on a bond between two like atoms of a non-metal or metalloid to those atoms.", "Electrons between the atoms, as in an electride, count as an atom's unless the density has a maximum there."], "caution": "The crystal's structure or ground state is in some doubt; see the notes after the results.", "values": {"mean_charges_e": {"Ba": 0.84, "Ca": 0.99, "Al": -1.83}, "mean_basin_volumes_Å3": {"Ba": 37.5, "Ca": 25.3, "Al": 50.6}}, "structure": {"cell": {"a": 3.94, "c": 14.602}, "sites": [["Ba", "2a", 0, 0, 0], ["Ca", "2a", 0, 0, 0.2636], ["Al", "2a", 0, 0, 0.6531]], "relaxed_in": "r²SCAN", "starting_structure": "a calculated one from the Alexandria database"}, "ground_state": {"method": "r²SCAN", "program": "our DFT code", "energy_above_hull_meV_per_atom": 75, "magnetic_order": "antiferromagnetic"}, "notes_on_the_results": {"notes": ["The remaining notes are on the crystal's structure and ground state.", "Only some starts reach its moments, and DFT often gives such a metal moments that the real one lacks, so this one's may not be real."]}, "run_times": {"this_property": ["Our DFT code, r²SCAN single point with Bader charges, 2 runs (6 atoms, 972 k-points, spin-polarised): 75 to 76 s each on 16 vCPUs (AMD EPYC)."]}}